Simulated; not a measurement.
{"series": "Wet etching of Si(SiH₃)₂(OH)–SiH₃, with 4 further water molecules", "what_changes": "the etchant", "about": "These values are gathered from the members' own records, and the series may have further members that aren't given here. A pair of members is compared in the methods that have both. The methods disagree on it if two put it in opposite orders, each by more than any stated margin, and it's otherwise too close to tell if one is within that margin. Signs are counted likewise. A percentage is null where the mean size is within the margin. Agreement between methods doesn't show that they're right.", "quantities": [{"quantity": "the free-energy barrier at 25 °C, in kJ/mol, as the largest rise from the separate reactants, their complex or an intermediate", "methods_and_checks": ["Each cluster is a free molecule, whose name gives the bond that breaks after a dash, or as atoms 1 and 2 of its SMILES, and one step's rate isn't a film's etch rate. The functionals' values are def2-TZVPD single points by PySCF 2.15.1, in SMD water unless another continuum is named, on B3LYP-D4's structures, which a learned potential proposed, and with B3LYP-D4's vibrations. Any CCSD(T) is Psi4 1.11's DLPNO, with MP2's correction to the basis limit and ωB97M-V's solvation. The separate reactants are the cluster alone, and the etchant with its waters, each at 1 mol/L but for water, which is pure. Every method's barrier is along the path whose top is the lowest found by ωB97M-V, though it may start from a minimum beside that path, and every method's highest free energy is on that same path, which needn't be the lowest by the other methods. These calculations missed their check against measurements. ωB97M-V's barriers are 13 kJ/mol (17%) off on average for molecules in water, and order 49 of 53 clearly different pairs rightly, but its differences are about as far off as the measured ones are large. Against films' etch rates it's 27 kJ/mol (30%) off for Si, Ge and their compounds, and 44 (54%) too low for metals' oxides. It orders only 24 of 35 clear pairs of films rightly, and wrongly makes nitride faster than silica in dilute HF, and Ge slower than Si in H₂O₂.", {"for": ["OH⁻"], "about": "Water's own path also runs in such a bath, so a barrier above water's doesn't mean that this etchant slows the step."}, {"for": ["H₂O₂, as an oxidant", "HO₂⁻, as an oxidant"], "about": "In our oxidations by peroxides, ωB97M-V is on average 14 kJ/mol (about 12% of the barrier) above CCSD(T) at 100 highest saddles whose O–O is over 1.7 Å, by up to 49, but on average level with it at 292 shorter ones. So a barrier with a long O–O is probably too high, and its choice between two mechanisms with unlike O–O lengths is unreliable."}, {"for": ["H₂O₂, as an oxidant", "HO₂⁻, as an oxidant"], "about": "The products' complex is the lowest oxidised form that was found, which may lie further steps beyond the last saddle."}], "members": [{"member": "water", "note": "Associative.", "ωB97M-V": 102.1, "PBE0-D3(BJ)": 101.7, "r²SCAN-D4": 94.8, "LC-ωPBE-D3(BJ)": 114.2, "ωB97M-V in C-PCM": 113.5}, {"member": "OH⁻", "note": "Associative.", "ωB97M-V": 38.9, "PBE0-D3(BJ)": 53.6, "r²SCAN-D4": 56.5, "LC-ωPBE-D3(BJ)": 56.0, "ωB97M-V in C-PCM": 44.7}, {"member": "HF", "note": "Associative.", "ωB97M-V": 90.2, "PBE0-D3(BJ)": 94.5, "r²SCAN-D4": 90.7, "LC-ωPBE-D3(BJ)": 109.8, "ωB97M-V in C-PCM": 103.9}, {"member": "F⁻", "note": "Associative.", "ωB97M-V": 81.9, "PBE0-D3(BJ)": 89.9, "r²SCAN-D4": 83.4, "LC-ωPBE-D3(BJ)": 106.9, "ωB97M-V in C-PCM": 71.5}, {"member": "HF₂⁻", "note": "Associative.", "ωB97M-V": 80.7, "PBE0-D3(BJ)": 82.7, "r²SCAN-D4": 76.1, "LC-ωPBE-D3(BJ)": 100.5, "ωB97M-V in C-PCM": 74.3}, {"member": "H₂O₂, as an oxidant", "note": "Oxidation in several steps.", "ωB97M-V": 92.0, "PBE0-D3(BJ)": 80.7, "r²SCAN-D4": 63.2, "LC-ωPBE-D3(BJ)": 106.0, "ωB97M-V in C-PCM": 96.7}, {"member": "HO₂⁻, as an oxidant", "note": "Oxidation in several steps.", "ωB97M-V": 39.8, "PBE0-D3(BJ)": 44.3, "r²SCAN-D4": 39.8, "LC-ωPBE-D3(BJ)": 69.0, "ωB97M-V in C-PCM": 35.1}], "agreement": {"margin": 4.0, "all methods": {"on_each_member's_sign": {"agree": 7, "disagree": 0}, "on_each_pair's_order": {"agree": 15, "disagree": 3, "too_close_to_tell": 3}}, "PBE0-D3(BJ) against ωB97M-V": {"on_each_member's_sign": {"agree": 7, "disagree": 0}, "on_each_pair's_order": {"agree": 16, "disagree": 1, "too_close_to_tell": 4}, "mean_difference": 3.11, "mean_absolute_difference_as_percent_of_the_mean_size": 8.6, "mean_absolute_difference_in_changes_between_members_as_percent_of_their_mean_size": 32.1}, "r²SCAN-D4 against ωB97M-V": {"on_each_member's_sign": {"agree": 7, "disagree": 0}, "on_each_pair's_order": {"agree": 16, "disagree": 2, "too_close_to_tell": 3}, "mean_difference": -3.01, "mean_absolute_difference_as_percent_of_the_mean_size": 11.5, "mean_absolute_difference_in_changes_between_members_as_percent_of_their_mean_size": 53.3}, "LC-ωPBE-D3(BJ) against ωB97M-V": {"on_each_member's_sign": {"agree": 7, "disagree": 0}, "on_each_pair's_order": {"agree": 16, "disagree": 0, "too_close_to_tell": 5}, "mean_difference": 19.5, "mean_absolute_difference_as_percent_of_the_mean_size": 26.0, "mean_absolute_difference_in_changes_between_members_as_percent_of_their_mean_size": 25.0}, "ωB97M-V in C-PCM against ωB97M-V": {"on_each_member's_sign": {"agree": 7, "disagree": 0}, "on_each_pair's_order": {"agree": 18, "disagree": 0, "too_close_to_tell": 3}, "mean_difference": 2.01, "mean_absolute_difference_as_percent_of_the_mean_size": 10.9, "mean_absolute_difference_in_changes_between_members_as_percent_of_their_mean_size": 39.0}}}, {"quantity": "the path's highest free energy above the separate reactants at 25 °C, in kJ/mol", "methods_and_checks": ["Each cluster is a free molecule, whose name gives the bond that breaks after a dash, or as atoms 1 and 2 of its SMILES, and one step's rate isn't a film's etch rate. The functionals' values are def2-TZVPD single points by PySCF 2.15.1, in SMD water unless another continuum is named, on B3LYP-D4's structures, which a learned potential proposed, and with B3LYP-D4's vibrations. Any CCSD(T) is Psi4 1.11's DLPNO, with MP2's correction to the basis limit and ωB97M-V's solvation. The separate reactants are the cluster alone, and the etchant with its waters, each at 1 mol/L but for water, which is pure. Every method's barrier is along the path whose top is the lowest found by ωB97M-V, though it may start from a minimum beside that path, and every method's highest free energy is on that same path, which needn't be the lowest by the other methods. These calculations missed their check against measurements. ωB97M-V's barriers are 13 kJ/mol (17%) off on average for molecules in water, and order 49 of 53 clearly different pairs rightly, but its differences are about as far off as the measured ones are large. Against films' etch rates it's 27 kJ/mol (30%) off for Si, Ge and their compounds, and 44 (54%) too low for metals' oxides. It orders only 24 of 35 clear pairs of films rightly, and wrongly makes nitride faster than silica in dilute HF, and Ge slower than Si in H₂O₂.", {"for": ["OH⁻"], "about": "Water's own path also runs in such a bath, so a barrier above water's doesn't mean that this etchant slows the step."}, {"for": ["H₂O₂, as an oxidant", "HO₂⁻, as an oxidant"], "about": "In our oxidations by peroxides, ωB97M-V is on average 14 kJ/mol (about 12% of the barrier) above CCSD(T) at 100 highest saddles whose O–O is over 1.7 Å, by up to 49, but on average level with it at 292 shorter ones. So a barrier with a long O–O is probably too high, and its choice between two mechanisms with unlike O–O lengths is unreliable."}, {"for": ["H₂O₂, as an oxidant", "HO₂⁻, as an oxidant"], "about": "The products' complex is the lowest oxidised form that was found, which may lie further steps beyond the last saddle."}], "members": [{"member": "water", "ωB97M-V": 102.1, "PBE0-D3(BJ)": 101.7, "r²SCAN-D4": 94.8, "LC-ωPBE-D3(BJ)": 114.2, "ωB97M-V in C-PCM": 113.5}, {"member": "OH⁻", "ωB97M-V": 30.2, "PBE0-D3(BJ)": 39.3, "r²SCAN-D4": 40.5, "LC-ωPBE-D3(BJ)": 51.3, "ωB97M-V in C-PCM": 28.1}, {"member": "HF", "ωB97M-V": 90.2, "PBE0-D3(BJ)": 94.5, "r²SCAN-D4": 90.7, "LC-ωPBE-D3(BJ)": 109.8, "ωB97M-V in C-PCM": 103.9}, {"member": "F⁻", "ωB97M-V": 81.9, "PBE0-D3(BJ)": 89.9, "r²SCAN-D4": 83.4, "LC-ωPBE-D3(BJ)": 106.9, "ωB97M-V in C-PCM": 71.5}, {"member": "HF₂⁻", "ωB97M-V": 80.7, "PBE0-D3(BJ)": 82.7, "r²SCAN-D4": 76.1, "LC-ωPBE-D3(BJ)": 100.5, "ωB97M-V in C-PCM": 74.3}, {"member": "H₂O₂, as an oxidant", "ωB97M-V": 92.0, "PBE0-D3(BJ)": 80.7, "r²SCAN-D4": 63.2, "LC-ωPBE-D3(BJ)": 106.0, "ωB97M-V in C-PCM": 96.7}, {"member": "HO₂⁻, as an oxidant", "ωB97M-V": 39.8, "PBE0-D3(BJ)": 40.4, "r²SCAN-D4": 32.9, "LC-ωPBE-D3(BJ)": 69.0, "ωB97M-V in C-PCM": 29.2}], "agreement": {"margin": 4.0, "all methods": {"on_each_member's_sign": {"agree": 7, "disagree": 0}, "on_each_pair's_order": {"agree": 15, "disagree": 3, "too_close_to_tell": 3}}, "PBE0-D3(BJ) against ωB97M-V": {"on_each_member's_sign": {"agree": 7, "disagree": 0}, "on_each_pair's_order": {"agree": 16, "disagree": 1, "too_close_to_tell": 4}, "mean_difference": 1.76, "mean_absolute_difference_as_percent_of_the_mean_size": 6.9, "mean_absolute_difference_in_changes_between_members_as_percent_of_their_mean_size": 24.8}, "r²SCAN-D4 against ωB97M-V": {"on_each_member's_sign": {"agree": 7, "disagree": 0}, "on_each_pair's_order": {"agree": 16, "disagree": 3, "too_close_to_tell": 2}, "mean_difference": -5.04, "mean_absolute_difference_as_percent_of_the_mean_size": 11.6, "mean_absolute_difference_in_changes_between_members_as_percent_of_their_mean_size": 43.2}, "LC-ωPBE-D3(BJ) against ωB97M-V": {"on_each_member's_sign": {"agree": 7, "disagree": 0}, "on_each_pair's_order": {"agree": 17, "disagree": 0, "too_close_to_tell": 4}, "mean_difference": 20.1, "mean_absolute_difference_as_percent_of_the_mean_size": 27.2, "mean_absolute_difference_in_changes_between_members_as_percent_of_their_mean_size": 22.7}, "ωB97M-V in C-PCM against ωB97M-V": {"on_each_member's_sign": {"agree": 7, "disagree": 0}, "on_each_pair's_order": {"agree": 18, "disagree": 0, "too_close_to_tell": 3}, "mean_difference": 0.0429, "mean_absolute_difference_as_percent_of_the_mean_size": 11.5, "mean_absolute_difference_in_changes_between_members_as_percent_of_their_mean_size": 38.7}}}, {"quantity": "the free energy of the whole reaction with the neutral reagent, between separate molecules with no explicit water at 25 °C, in kJ/mol", "methods_and_checks": ["Each cluster is a free molecule, whose name gives the bond that breaks after a dash, or as atoms 1 and 2 of its SMILES, and one step's rate isn't a film's etch rate. The functionals' values are def2-TZVPD single points by PySCF 2.15.1, in SMD water unless another continuum is named, on B3LYP-D4's structures, which a learned potential proposed, and with B3LYP-D4's vibrations. Any CCSD(T) is Psi4 1.11's DLPNO, with MP2's correction to the basis limit and ωB97M-V's solvation. The separate reactants are the cluster alone, and the etchant with its waters, each at 1 mol/L but for water, which is pure.", "Against eight measured equilibria, ωB97M-V's net reactions are 28 kJ/mol (109%) too favourable for the four in which HF replaces a borate's OH, and 6 (47%) off on average for the rest.", {"for": ["HF"], "about": "Against the NBS tables (Wagman et al., J. Phys. Chem. Ref. Data 11, Suppl. 2, 1982), ωB97M-V in SMD hydrates a lone HF 14 kJ/mol (43%) too weakly, and a water 4 kJ/mol (16%) too strongly, which by itself makes the side with HF too high."}], "members": [{"member": "water", "ωB97M-V": -99.7, "PBE0-D3(BJ)": -76.8, "r²SCAN-D4": -91.1, "LC-ωPBE-D3(BJ)": -84.8, "CCSD(T)": -93.1, "ωB97M-V in C-PCM": -104.0}, {"member": "HF", "ωB97M-V": -133.3, "PBE0-D3(BJ)": -108.3, "r²SCAN-D4": -126.1, "LC-ωPBE-D3(BJ)": -116.9, "CCSD(T)": -126.3, "ωB97M-V in C-PCM": -134.7}, {"member": "H₂O₂, as an oxidant", "ωB97M-V": -517.2, "PBE0-D3(BJ)": -489.3, "r²SCAN-D4": -503.6, "LC-ωPBE-D3(BJ)": -505.8, "CCSD(T)": -525.8, "ωB97M-V in C-PCM": -519.5}], "agreement": {"margin": 4.0, "all methods": {"on_each_member's_sign": {"agree": 3, "disagree": 0}, "on_each_pair's_order": {"agree": 3, "disagree": 0}}, "PBE0-D3(BJ) against ωB97M-V": {"on_each_member's_sign": {"agree": 3, "disagree": 0}, "on_each_pair's_order": {"agree": 3, "disagree": 0}, "mean_difference": 25.3, "mean_absolute_difference_as_percent_of_the_mean_size": 10.1, "mean_absolute_difference_in_changes_between_members_as_percent_of_their_mean_size": 1.2}, "r²SCAN-D4 against ωB97M-V": {"on_each_member's_sign": {"agree": 3, "disagree": 0}, "on_each_pair's_order": {"agree": 3, "disagree": 0}, "mean_difference": 9.8, "mean_absolute_difference_as_percent_of_the_mean_size": 3.9, "mean_absolute_difference_in_changes_between_members_as_percent_of_their_mean_size": 1.5}, "LC-ωPBE-D3(BJ) against ωB97M-V": {"on_each_member's_sign": {"agree": 3, "disagree": 0}, "on_each_pair's_order": {"agree": 3, "disagree": 0}, "mean_difference": 14.2, "mean_absolute_difference_as_percent_of_the_mean_size": 5.7, "mean_absolute_difference_in_changes_between_members_as_percent_of_their_mean_size": 1.2}, "CCSD(T) against ωB97M-V": {"on_each_member's_sign": {"agree": 3, "disagree": 0}, "on_each_pair's_order": {"agree": 3, "disagree": 0}, "mean_difference": 1.67, "mean_absolute_difference_as_percent_of_the_mean_size": 3.0, "mean_absolute_difference_in_changes_between_members_as_percent_of_their_mean_size": 3.7}, "ωB97M-V in C-PCM against ωB97M-V": {"on_each_member's_sign": {"agree": 3, "disagree": 0}, "on_each_pair's_order": {"agree": 3, "disagree": 0}, "mean_difference": -2.67, "mean_absolute_difference_as_percent_of_the_mean_size": 1.1, "mean_absolute_difference_in_changes_between_members_as_percent_of_their_mean_size": 0.7}}}]}